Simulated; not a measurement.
{"formula": "BaV2O6·H2O", "space_group": "P2_12_12_1", "property": "the elastic constants, and the bulk, shear and Young's moduli", "method": {"name": "small strains, starting from the crystal as relaxed in optB88-vdW", "program": "VASP 6.6.1", "run_in": "optB88-vdW", "as_run": ["VASP strained the relaxed crystal, in optB88-vdW."], "by_quantity": ["bulk modulus: optB88-vdW, Hill's mean"], "in_general": "The cell is strained slightly along each independent direction, its atoms are relaxed, and the elastic constants are read from the stresses, in the ground state's own method and magnetic order. The moduli are Hill's means for a dense polycrystal at 0 K. They say how a perfect crystal gives at first, and nothing of when it yields or breaks. Our DFT code, VASP or ABINIT gives the forces and stresses, and our own scripts fit the constants to them. Outside our DFT code they also relax the atoms, and they correct VASP's stress for its cutoff."}, "notes": ["VASP strained the relaxed crystal, in optB88-vdW."], "values": {"bulk_modulus_in_GPa": 36, "shear_modulus_in_GPa": 18, "Young's_modulus_in_GPa": 46}, "structure": {"cell": {"a": 7.383, "b": 9.013, "c": 9.787}, "sites": [["Ba", "4a", 0.2359, 0.1032, 0.4732], ["V", "4a", 0.0322, 0.7707, 0.6771], ["V", "4a", 0.2209, 0.4956, 0.4916], ["O", "4a", 0.0061, 0.2361, 0.6591], ["O", "4a", 0.053, 0.5946, 0.5905], ["O", "4a", 0.1011, 0.3791, 0.3943], ["O", "4a", 0.1012, 0.8574, 0.3388], ["O", "4a", 0.1423, 0.6054, 0.0871], ["O", "4a", 0.1566, 0.3757, 0.8877], ["O", "4a", 0.2182, 0.8732, 0.671], ["H", "4a", 0.0131, 0.8697, 0.2635], ["H", "4a", 0.1515, 0.7577, 0.328]], "relaxed_in": "optB88-vdW", "starting_structure": "one from the Crystallography Open Database (Avtamonova et al., Izvestiya Akademii Nauk SSSR, Neorganicheskie Materialy, 1988), to which we added H by geometry"}, "notes_on_the_results": {"notes": ["Elastic constants in GPa (atoms relaxed under strains of about 1%, x along a and y in the plane of a and b): C₁₁ = 64.0, C₁₂ = 32.3, C₁₃ = 25.8, C₂₂ = 79.7, C₂₃ = 26.6, C₃₃ = 35.7, C₄₄ = 16.1, C₅₅ = 21.1, C₆₆ = 26.6.", "A polycrystal, by Hill's mean: bulk modulus 35.9 GPa, shear modulus 17.9 GPa, Young's modulus 46.1 GPa, Poisson's ratio 0.29."]}, "run_times": {"this_calculation": ["The learned potential PET-OMat, finite-difference Hessian to precondition DFT's relaxation, 7 runs (48 atoms): 22 to 56 s each on 4 vCPUs (AMD EPYC), summing to 5.1 min.", "VASP, optB88-vdW relaxation in a fixed cell for the elastic constants, 7 runs (48 atoms, 36 k-points): from 13 min (2 steps) to 79 min (10 steps) on 32 vCPUs, summing to 6.0 h.", "Together these used 193 vCPU-hours."]}}